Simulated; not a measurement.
{"formula": "C17H16N2", "space_group": "P-1", "property": "effective masses", "method": {"name": "r²SCAN+rVV10 without spin–orbit coupling or phonons, as the bare bands' conductivity masses, averaged over each edge's carriers at 300 K", "program": "The DFT code and BoltzTraP2 26.3.1"}, "notes": ["A carrier's mass is the harmonic mean over directions.", "The distance to the next band is the least at one k-point, among the states within 0.1 eV of the edge.", "A density-of-states mass gives the effective density of states at 300 K, and can lie under the conductivity mass where a band isn't parabolic.", "Coordinates of k are in the reciprocal axes of the conventional cell.", "The remaining notes are on the crystal's structure and ground state.", "In a crystal of molecules, the gap in r²SCAN+rVV10 was typically 35 to 45% narrower than by G₀W₀ in our tests."], "values": {"electron_mass_mₑ": 6.0, "electron_masses_by_direction_mₑ": {"at 7° from [10−1]": 2.9, "at 22° from [1−11]": 9.9, "at 19° from [111]": 20}, "electron_density_of_states_mass_mₑ": 5.2, "effective_density_of_conduction_states_at_300_K_per_cm3": 3e+20, "conduction_bottom_at": "zone-boundary point k = (0.5, 0, 0)", "distance_to_the_next_conduction_band_eV": 0.08, "hole_mass_mₑ": 7.9, "hole_masses_by_direction_mₑ": {"at 11° from [1−10]": 4.9, "at 17° from the normal to the ab plane": 9.9, "at 12° from [110]": 13}, "hole_density_of_states_mass_mₑ": 5.4, "effective_density_of_valence_states_at_300_K_per_cm3": 3.1e+20, "valence_top_at": "zone-boundary point k = (0.5, 0, −0.5)", "distance_to_the_next_valence_band_eV": 0.06}, "structure": {"cell": {"a": 7.842, "b": 8.358, "c": 9.931, "alpha": 82.32, "beta": 89.11, "gamma": 79.53}, "sites": [["C", "2i", 0.0334, 0.3086, 0.4294], ["C", "2i", 0.0175, 0.754, 0.6836], ["C", "2i", 0.0449, 0.7225, 0.4459], ["C", "2i", 0.1475, 0.848, 0.6713], ["C", "2i", 0.1803, 0.2139, 0.9666], ["C", "2i", 0.1766, 0.8158, 0.4332], ["C", "2i", 0.1972, 0.3761, 0.9703], ["C", "2i", 0.2272, 0.8778, 0.5472], ["C", "2i", 0.2529, 0.9122, 0.0635], ["C", "2i", 0.2574, 0.8536, 0.3002], ["C", "2i", 0.2729, 0.0882, 0.0575], ["C", "2i", 0.3091, 0.4137, 0.0644], ["C", "2i", 0.3867, 0.1259, 0.152], ["C", "2i", 0.4061, 0.289, 0.1527], ["C", "2i", 0.4272, 0.2543, 0.6216], ["C", "2i", 0.4419, 0.8776, 0.3005], ["C", "2i", 0.4367, 0.4236, 0.6601], ["H", "2i", 0.0059, 0.6752, 0.357], ["H", "2i", 0.0454, 0.269, 0.2197], ["H", "2i", 0.0929, 0.1842, 0.8936], ["H", "2i", 0.1351, 0.3816, 0.42], ["H", "2i", 0.1238, 0.4732, 0.8994], ["H", "2i", 0.1869, 0.9009, 0.7569], ["H", "2i", 0.1715, 0.8971, 0.9796], ["H", "2i", 0.3268, 0.9532, 0.5389], ["H", "2i", 0.3223, 0.5402, 0.0673], ["H", "2i", 0.2998, 0.2226, 0.6435], ["H", "2i", 0.3355, 0.5173, 0.6078], ["H", "2i", 0.3805, 0.8334, 0.0564], ["H", "2i", 0.4188, 0.4244, 0.7693], ["H", "2i", 0.4379, 0.542, 0.3667], ["H", "2i", 0.4488, 0.2552, 0.5122], ["H", "2i", 0.4976, 0.3145, 0.2241], ["N", "2i", 0.1676, 0.8679, 0.1912], ["N", "2i", 0.4936, 0.0045, 0.2375]], "relaxed_in": "r²SCAN+rVV10", "starting_structure": "a measured one from the Crystallography Open Database"}, "ground_state": {"method": "r²SCAN+rVV10", "program": "dft", "energy_above_hull_meV_per_atom": 181, "magnetic_order": "none"}, "notes_on_the_results": {"notes": ["The remaining notes are on the crystal's structure and ground state.", "Its volume ends 7% smaller than in the measured structure from which it began. The calculation leaves out thermal and zero-point expansion."], "on_the_method": {"known_error": "We have no test on crystals of molecules or on bands as narrow as its electrons' and holes', whose masses depend strongly on the functional, and whose real carriers often hop as small polarons."}}, "run_times": {"this_property": ["r²SCAN+rVV10 single point with band energies, 5 runs (70 atoms, 18 k-points): from 12 s (bands at 46 k-points) to 41 s (bands at 320 k-points) on 16 vCPUs (AMD EPYC), summing to 2.3 min.", "BoltzTraP2, band interpolation and Boltzmann transport (70 atoms, 4 bands, 576 irreducible k-points): 9 s on 4 vCPUs (AMD EPYC).", "Together these used 37 vCPU-minutes."]}}